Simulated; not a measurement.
{"formula": "Ag2MnSnSe4", "space_group": "Pmn2_1", "property": "relaxed structure and formation energy", "method": {"name": "r²SCAN+rVV10", "program": "dft"}, "notes": ["A learned potential took the relaxation's first steps, and DFT finished it. No distortion of lower symmetry was looked for, except any that an order of spins or orbitals brings, so the crystal may be unstable against one.", "The values with spin–orbit coupling rest on a further run, with no atom moved and the spins started along c. All the others leave it out.", "The hull is built from a list of measured and predicted phases of these elements, in the same method. Most of those were relaxed by a learned potential and then loosely by DFT, which in a few left the potential's cell as it was.", "In our tests the cohesive energies of 22 transition metals missed by 0.4 eV per atom on average, and a compound carries its elements' errors in proportion.", "A label such as Se1 counts that element's sites, in the structure's order.", "The relaxed crystal is itself among the listed phases, one from the Materials Project.", "Its gap is called direct or indirect in the zone of the magnetic cell, which is twice as large as the crystal's primitive cell and folds its bands.", "Without a U, the gap in r²SCAN+rVV10 of a compound with moments on an open d shell can be several times too narrow.", "r²SCAN+rVV10 can choose the wrong magnetic order, or give one to a crystal that really has none."], "structure": {"cell": {"a": 8.223, "b": 7.402, "c": 6.976}, "sites": [["Ag", "4b", 0.2549, 0.1804, 0], ["Mn", "2a", 0, 0.6579, 0.026], ["Sn", "2a", 0, 0.3339, 0.5194], ["Se", "2a", 0, 0.3417, 0.1538], ["Se", "2a", 0, 0.6492, 0.663], ["Se", "4b", 0.2477, 0.8409, 0.1276]], "relaxed_in": "r²SCAN+rVV10", "before_relaxation": {"source": "a calculated one from the Materials Project", "space_group": "Pmn2_1", "cell": {"a": 8.393, "b": 7.487, "c": 7.065}, "sites": [["Ag", "4b", 0.249, 0.1737, 0], ["Mn", "2a", 0, 0.6561, 0.0121], ["Sn", "2a", 0, 0.3384, 0.5149], ["Se", "2a", 0, 0.3454, 0.1468], ["Se", "2a", 0, 0.658, 0.654], ["Se", "4b", 0.2449, 0.8326, 0.1243]]}}, "values": {"formation_energy_eV_per_atom": -0.425, "energy_above_hull_meV_per_atom": 22, "cohesive_energy_eV_per_atom": 3.43, "band_gap_eV": 0.54, "gap_is_direct": true, "least_direct_gap_eV": 0.54, "density_g_per_cm3": 5.52, "volume_Å3_per_atom": 26.54, "magnetic_order": "antiferromagnetic", "kind_of_order_is_decided_in_this_method": true, "net_moment_μB_per_formula_unit": 0.0, "formation_energy_with_spin_orbit_eV_per_atom": -0.422, "band_gap_with_spin_orbit_eV": 0.51, "dimensions_of_bonding": 3, "is_polar": true, "nearest_neighbours_Å": {"Mn–Se": 2.5, "Sn–Se": 2.54, "Ag–Se": 2.6}, "neighbours": {"Ag": "4 Se (1 at 2.60, 2 at 2.64 and 1 at 2.67 Å) [AgSe₄ tetrahedron, angles 102 to 118°]", "Mn": "4 Se (1 at 2.50, 1 at 2.53 and 2 at 2.55 Å) [MnSe₄ tetrahedron, angles 106 to 113°]", "Sn": "4 Se (1 at 2.54, 1 at 2.55 and 2 at 2.56 Å) [SnSe₄ tetrahedron]", "Se1": "1 Mn at 2.50 Å, 1 Sn at 2.55 Å and 2 Ag at 2.64 Å", "Se2": "1 Mn at 2.53 Å, 1 Sn at 2.54 Å and 2 Ag at 2.64 Å", "Se3": "1 Mn at 2.55 Å, 1 Sn at 2.56 Å and 2 Ag at 2.60 and 2.67 Å"}, "lowest_mixture_of_other_formulas": [{"formula": "AgSnSe2", "space_group": "R-3m", "share_of_atoms": 0.429, "formation_energy_eV_per_atom": -0.357, "structure_is_from": "the Materials Project"}, {"formula": "Ag8SnSe6", "space_group": "Pmn2_1", "share_of_atoms": 0.268, "formation_energy_eV_per_atom": -0.191, "structure_is_from": "the Materials Project"}, {"formula": "MnSe2", "space_group": "P-3m1", "share_of_atoms": 0.161, "formation_energy_eV_per_atom": -0.685, "structure_is_by_analogy": true}, {"formula": "MnSe", "space_group": "P6_3/mmc", "share_of_atoms": 0.143, "formation_energy_eV_per_atom": -0.93, "structure_is_from": "the Materials Project"}], "energy_above_that_mixture_meV_per_atom": 22}, "notes_on_the_results": {"notes": ["Through its 4 Se, Ag shares corners with 4 Ag (Ag–Se–Ag 100 to 113°), 4 Mn and 4 Sn. Through its 4 Se, Mn shares corners with 8 Ag and 4 Sn. Through its 4 Se, Sn shares corners with 8 Ag and 4 Mn.", "The formation energy is relative to fcc Ag, antiferromagnetic δ-Mn (lower in r²SCAN+rVV10 than its usual form), grey Sn and trigonal Se.", "Another structure of this formula, one from our own calculations in space group I-4, lies 7 meV per atom below the crystal. That structure has a formation energy of −0.432 eV per atom and 26.7 Å³ per atom, and is listed with 8 atoms in its primitive cell. On its own mesh of k-points, that structure's gap is 0.7 eV in r²SCAN+rVV10 (a full calculation may find another magnetic order, and a gap that differs by about 1 eV).", "The MnSe₂ in the mixture lies 50 meV per atom below a measured form, which is in space group Pa-3 (COD 1010097)."], "on_the_method": {"known_error": "On compounds with a large volume per atom in our tests, it missed measured formation enthalpies by 0.06 eV per atom and volumes by 1.7% on average. Its competing phases and elements may have used any of our builds. Put on one zero, their energies agreed within 0.13 meV per atom in nine of ten, but about one magnetic run in fifty ended in another state."}}, "run_times": {"relaxation_and_ground_state": ["The learned potential PET-OMat, first guess at the structure, which DFT may not use (16 atoms): 8 s on 4 vCPUs (AMD EPYC).", "r²SCAN+rVV10 single point (16 atoms, 24 k-points, spin-polarised): 30 s on 4 vCPUs (AMD EPYC).", "r²SCAN+rVV10 single point, 14 runs (spin-polarised): from 14 s (16 atoms, 48 k-points, light settings) to 55 s (32 atoms, 32 k-points, light settings) on 16 vCPUs (AMD EPYC), summing to 7.0 min.", "r²SCAN+rVV10 relaxation (16 atoms, 96 k-points, spin-polarised, 6 steps): 60 s on 16 vCPUs (AMD EPYC).", "r²SCAN+rVV10 single point with band energies, 3 runs (32 atoms, spin-polarised): from 32 s (16 k-points, bands at 10 k-points) to 2.0 min (54 k-points, bands at 46 k-points) on 16 vCPUs (AMD EPYC), summing to 3.6 min.", "r²SCAN+rVV10+SOC single point with band energies (32 atoms, 16 k-points, bands at 10 k-points): 2.6 min on 16 vCPUs (AMD EPYC).", "Together these used 3.9 vCPU-hours."]}}